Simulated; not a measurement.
{"formula": "Cs3IrF7", "space_group": "P4/mbm", "property": "magnetic ordering temperature, exchange couplings and magnons", "method": {"name": "r²SCAN fit to collinear orders' energies, with a classical Monte Carlo", "program": "The DFT code and UppASD 6.0.2", "known_error": "On insulators in our tests, it came within a quarter of the measured ordering temperature for 8 of 17, and was mostly too high."}, "notes": ["These values belong to the calculated collinear order, which may well not be the real one, and another order would have others.", "The couplings are from the energies of collinear orders, with the relaxed crystal held. 13 runs were made, in cells of up to 44 atoms. The k-meshes have 24 to 54 points.", "The Curie–Weiss temperature is much rougher than an ordering temperature, and can have the wrong sign where couplings compete.", "With the same couplings, quantum spins S would have mean-field and Curie–Weiss temperatures (S + 1)/S times as large as these classical ones.", "The values leave out spin–orbit coupling.", "The remaining notes are on the crystal's structure and ground state.", "The magnetic orders were compared without spin–orbit coupling, which is strong on Ir, and can change which is lowest.", "r²SCAN can choose the wrong magnetic order, or give one to a crystal that really has none."], "caution": "Some of these results are doubtful; see the notes after them.", "structure": {"cell": {"a": 8.437, "c": 6.347}, "sites": [["Cs", "2a", 0, 0, 0], ["Cs", "4h", 0.1875, 0.6875, 0.5], ["Ir", "2d", 0, 0.5, 0], ["F", "2b", 0, 0, 0.5], ["F", "4g", 0.1615, 0.6615, 0], ["F", "8k", 0.3849, 0.8849, 0.2193]], "relaxed_in": "r²SCAN", "starting_structure": "a calculated one from the Alexandria database"}, "values": {"curie_temperature_K": null}, "ground_state": {"method": "r²SCAN", "program": "dft", "energy_above_hull_meV_per_atom": 1, "magnetic_order": "ferromagnetic", "kind_of_order_is_decided_in_this_method": false}, "notes_on_the_results": {"notes": ["The fit is too poor for any of the figures below to be given as a value. Such a misfit comes from couplings of more than two spins, from orbitals that are filled differently in different orders, or from longer couplings than could be fitted.", "They are fitted to E = −Σ J e·e over pairs of unit vectors, so a positive J favours parallel spins. There are 4 couplings, out to 8.7 Å, which take in those of longer bonds. Of the couplings, 3 are too small to tell from none, and taken as none. The fit misses the energies by 0.02 meV per spin, where those energies span 0.08 meV per spin. The spins are Ir 1.0 μB, by the orders' net moments.", "The chief couplings in meV, each with the first atom's number of such neighbours: Ir–Ir −0.01 (4 at 8.44 Å).", "All of one atom's couplings add up to: Ir −0.05 meV.", "Cooled in UppASD, the model ends in a spiral or canted state, 0.05 meV per spin below this order. In that state the Ir–Ir pairs at 8.44 Å that are parallel in this order have a mean cosine of −1.00.", "In a classical Monte Carlo (UppASD) the cooled state orders at 0.08 K, against 0.19 K in mean field. That state isn't the collinear order that was calculated. In one direction its order has next to no stiffness, since its layers or chains are hardly coupled or since couplings cancel, and a lone layer or chain of such spins never quite orders. So the Monte Carlo's figure is only an estimate: the temperature at which the order spreads across the finite sample that was simulated, or across one of its layers. Whether and where the real crystal orders would depend on its anisotropy and on quantum fluctuations, which are left out. The Curie–Weiss temperature is −0.19 K for these classical spins.", "The remaining notes are on the crystal's structure and ground state.", "The magnetic order is undecided, since the lowest states are too close to rank with confidence.", "Without a U, the gap in r²SCAN of a compound with moments on an open d shell can be several times too narrow.", "Spin–orbit coupling takes the ground state's largest spin moment from 0.51 to 0.34 μB."]}, "run_times": {"this_property": ["r²SCAN single point, 12 runs (spin-polarised): from 7 s (22 atoms, 54 k-points) to 96 s (44 atoms, 24 k-points) on 16 vCPUs, summing to 4.7 min.", "r²SCAN single point (22 atoms, 54 k-points, spin-polarised): 27 s on 4 vCPUs (Intel Xeon).", "UppASD, classical Heisenberg Monte Carlo temperature scan with the model's ground state (2 spins and 4 couplings per cell, supercells of some thousands of spins): 34 s on 16 vCPUs (Intel Xeon).", "Together these used 87 vCPU-minutes."]}}